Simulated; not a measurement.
{"series": "added F (5 for each (1×1) cell), on bare (110) faces of the class: compound semiconductor", "what_changes": "the material, and with it the slab's cell and thickness", "about": "These values are gathered from the members' own records, and the series may have further members that aren't given here. A pair of members is compared in the methods that have both. The methods disagree on it if two put it in opposite orders, each by more than any stated margin, and it's otherwise too close to tell if one is within that margin. Signs are counted likewise. A percentage is null where the mean size is within the margin. Agreement between methods doesn't show that they're right.", "quantities": [{"quantity": "the mean energy of 1/2 F₂(g) → F(surface), in eV", "methods_and_checks": ["r²SCAN+rVV10, on the lowest structures that a search on learned potentials and DFT's relaxations found. A mean or a change counts from the starting surface. RPBE, rev-vdW-DF2 and HSE06 are single points on the r²SCAN+rVV10 structures and lattice, and of those only rev-vdW-DF2 has dispersion. The cell keeps the untreated lattice, so a modified layer can be strained. Energies have no zero-point, thermal or spin–orbit terms, and none is a barrier. Against measurements, r²SCAN+rVV10 overbound atoms on metals by a mean 12% of their bonds (28% for halogens), where RPBE erred by 5%, and its shifts of levels were off by 38%. Both missed our marks. No binding energy was checked on a semiconductor."], "members": [{"member": "bare GaAs(110), at 22.2 per nm²", "note": "Back bonds broken in the cell: 36. Added atoms that lie beneath a neighbour: 10. Atoms other than H, N, O, S and halogens that lie over 1.2 Å from the starting places that they best match: 6 As (up to 2.3 Å) and 10 Ga (up to 4.5 Å; 8 lifted by over 1.5 Å, and at most 4.3). With so many moved, another matching of the atoms could give far fewer broken and new bonds. New bonds among the surface's own atoms: 18 As–As and 2 Ga–Ga. Its own record lists a doubt.", "r²SCAN+rVV10": -3.43, "RPBE": -2.92, "rev-vdW-DF2": -3.2, "HSE06": -3.22}, {"member": "bare InP(110), at 20.4 per nm²", "note": "Back bonds broken in the cell: 12. Added atoms that lie beneath a neighbour: 12. Atoms other than H, N, O, S and halogens that lie over 1.2 Å from the starting places that they best match: 5 P (up to 3.3 Å; 4 lifted by over 1.5 Å, and at most 2.2). New bonds among the surface's own atoms: 1 P–P.", "r²SCAN+rVV10": -3.53, "RPBE": -3.0, "rev-vdW-DF2": -3.28, "HSE06": -3.34}], "agreement": {"margin": 0.03, "all methods": {"on_each_member's_sign": {"agree": 2, "disagree": 0}, "on_each_pair's_order": {"agree": 1, "disagree": 0}}, "RPBE against r²SCAN+rVV10": {"on_each_member's_sign": {"agree": 2, "disagree": 0}, "on_each_pair's_order": {"agree": 1, "disagree": 0}, "mean_difference": 0.52, "mean_absolute_difference_as_percent_of_the_mean_size": 14.9, "mean_absolute_difference_in_changes_between_members_as_percent_of_their_mean_size": 20.0}, "rev-vdW-DF2 against r²SCAN+rVV10": {"on_each_member's_sign": {"agree": 2, "disagree": 0}, "on_each_pair's_order": {"agree": 1, "disagree": 0}, "mean_difference": 0.24, "mean_absolute_difference_as_percent_of_the_mean_size": 6.9, "mean_absolute_difference_in_changes_between_members_as_percent_of_their_mean_size": 20.0}, "HSE06 against r²SCAN+rVV10": {"on_each_member's_sign": {"agree": 2, "disagree": 0}, "on_each_pair's_order": {"agree": 1, "disagree": 0}, "mean_difference": 0.2, "mean_absolute_difference_as_percent_of_the_mean_size": 5.7, "mean_absolute_difference_in_changes_between_members_as_percent_of_their_mean_size": 20.0}}}, {"quantity": "the rise of the vacuum level over the slab's inside, in eV", "methods_and_checks": ["r²SCAN+rVV10, on the lowest structures that a search on learned potentials and DFT's relaxations found. A mean or a change counts from the starting surface. RPBE, rev-vdW-DF2 and HSE06 are single points on the r²SCAN+rVV10 structures and lattice, and of those only rev-vdW-DF2 has dispersion. The cell keeps the untreated lattice, so a modified layer can be strained. Energies have no zero-point, thermal or spin–orbit terms, and none is a barrier. Against measurements, r²SCAN+rVV10 overbound atoms on metals by a mean 12% of their bonds (28% for halogens), where RPBE erred by 5%, and its shifts of levels were off by 38%. Both missed our marks. No binding energy was checked on a semiconductor. A rebuilt layer's shift of levels depends on the structure that its search ended in, which all the methods share. In 76 such layers a second search moved it by a mean 22% (0.24 eV) in r²SCAN+rVV10, and by up to 2 eV, with a change of sign. It moved 78 plain overlayers' shifts by a mean 4%, and seven of those by 0.05 to 0.5 eV."], "members": [{"member": "bare GaAs(110), at 22.2 per nm²", "note": "Its own record lists a doubt.", "r²SCAN+rVV10": 2.41, "RPBE": 2.35, "rev-vdW-DF2": 2.39, "HSE06": 2.56}, {"member": "bare InP(110), at 20.4 per nm²", "r²SCAN+rVV10": 1.01, "RPBE": 1.04, "rev-vdW-DF2": 1.1, "HSE06": 1.13}], "agreement": {"margin": 0.03, "all methods": {"on_each_member's_sign": {"agree": 2, "disagree": 0}, "on_each_pair's_order": {"agree": 1, "disagree": 0}}, "RPBE against r²SCAN+rVV10": {"on_each_member's_sign": {"agree": 2, "disagree": 0}, "on_each_pair's_order": {"agree": 1, "disagree": 0}, "mean_difference": -0.015, "mean_absolute_difference_as_percent_of_the_mean_size": 2.6, "mean_absolute_difference_in_changes_between_members_as_percent_of_their_mean_size": 6.4}, "rev-vdW-DF2 against r²SCAN+rVV10": {"on_each_member's_sign": {"agree": 2, "disagree": 0}, "on_each_pair's_order": {"agree": 1, "disagree": 0}, "mean_difference": 0.035, "mean_absolute_difference_as_percent_of_the_mean_size": 3.2, "mean_absolute_difference_in_changes_between_members_as_percent_of_their_mean_size": 7.9}, "HSE06 against r²SCAN+rVV10": {"on_each_member's_sign": {"agree": 2, "disagree": 0}, "on_each_pair's_order": {"agree": 1, "disagree": 0}, "mean_difference": 0.135, "mean_absolute_difference_as_percent_of_the_mean_size": 7.9, "mean_absolute_difference_in_changes_between_members_as_percent_of_their_mean_size": 2.1}}}]}